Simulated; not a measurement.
{"formula": "LaY2Mg3Ir2Pt", "space_group": "Amm2", "property": "orbital make-up of the electronic states", "method": {"name": "r²SCAN, with Löwdin's projections of the states", "program": "our DFT code", "known_error": "In our tests on 61 crystals, our DFT code and VASP agreed within 0.05 eV on a centre and 1 point on a share nine times in ten, but another choice of orbitals often changes a share by 10 to 60% of itself, and typically moves a centre by 0.1 eV, or by 0.3 for an early metal's d and 0.7 for a metal's p."}, "notes": ["Our DFT code projects the states on free atoms' orbitals, made orthogonal by Löwdin's method, and our own script averages over energy, so counts and shares are approximate.", "A shell's centre is the mean energy of the middle 80% of its filled states, over all its element's atoms, and its marks are the means around their 10% and 90% points. Its count includes its share of the bonds, so a formally empty shell has one too.", "Energies are from the Fermi level, and states are counted down to −12 eV, or −17 for La 5d and Y 4d. A shell may have gaps between its marks, so its centre is a mean and needn't be a level. Weight in a distant band can pull a mark far out, and the centre too.", "Densities of states are of both spins, and are converged to about 5%, except beside narrow peaks and in dips. Those at the Fermi level are averaged over about 0.1 eV, so beside a steep edge they take in its tail.", "The rest of the states lies in shells that aren't named, such as most elements' outer s, or in no orbital, as between the atoms. Most metals' empty p shells aren't projected on, so their neighbours' counts and shares take in part of that weight.", "The d shells of La and Y are wide enough to take in part of the neighbours' states, so their weight in the filled states and at the Fermi level can be too high.", "The f shell of La is empty in the free atom, so its count is mixed in from other states, and its weight in the filled states and at the Fermi level depends much on the projection.", "These states are calculated without spin–orbit coupling, which would split Ir 5d and Pt 5d."], "values": {"filled_shells": {"La 5d": {"electrons_per_atom": 2.5, "centre_eV": -2.59, "lower_mark_eV": -4.4, "upper_mark_eV": -0.4}, "La 4f": {"electrons_per_atom": 0.2, "centre_eV": -1.89, "lower_mark_eV": -3.3, "upper_mark_eV": -0.3}, "Y 4d": {"electrons_per_atom": 2.1, "centre_eV": -2.51, "lower_mark_eV": -4.3, "upper_mark_eV": -0.4}, "Ir 5d": {"electrons_per_atom": 8.3, "centre_eV": -2.42, "lower_mark_eV": -3.3, "upper_mark_eV": -1.5}, "Pt 5d": {"electrons_per_atom": 9.3, "centre_eV": -3.56, "lower_mark_eV": -4.3, "upper_mark_eV": -2.6}}, "states_at_the_fermi_level_per_eV_per_atom": 0.5, "mean_states_per_eV_per_atom_in_ranges_from_the_fermi_level": {"−1.5 to 0 eV": 0.43, "−0.3 to 0 eV": 0.5, "0 to 0.3 eV": 0.62, "0 to 1.5 eV": 0.66}, "shares_at_the_fermi_level_percent": {"Y 4d": 32, "La 5d": 16, "Ir 5d": 12, "Pt 5d": 2, "La 4f": 2, "the rest": 35}, "states_at_the_fermi_level_per_eV_per_atom_of_its_element": {"La 5d": 0.74, "La 4f": 0.09, "Y 4d": 0.72, "Ir 5d": 0.28, "Pt 5d": 0.11}}, "structure": {"cell": {"a": 4.056, "b": 12.721, "c": 7.435}, "sites": [["La", "2a", 0, 0, 0], ["Y", "4d", 0, 0.2072, 0.3723], ["Mg", "2b", 0.5, 0, 0.3398], ["Mg", "4e", 0.5, 0.1244, 0.6968], ["Ir", "4e", 0.5, 0.1691, 0.0766], ["Pt", "2a", 0, 0, 0.5714]], "relaxed_in": "r²SCAN", "starting_structure": "a calculated one from the Open Quantum Materials Database"}, "ground_state": {"method": "r²SCAN", "program": "our DFT code", "energy_above_hull_meV_per_atom": 1, "magnetic_order": "none"}, "notes_on_the_results": {"notes": ["Within 1.5 eV of the Fermi level the density of states, per eV and atom and averaged over about 0.1 eV, is highest (0.79) at +0.50 eV. Within 1.5 eV of the Fermi level it is lowest (0.28) at −0.80 eV."]}, "run_times": {"this_property": ["Our DFT code, r²SCAN single point with density of states (9 atoms, 324 k-points, 1,600-point k-mesh for the density of states): 47 s on 16 vCPUs (AMD EPYC)."]}}